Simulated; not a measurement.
{"formula": "AuICl6", "space_group": "P-1", "property": "spin–orbit splittings at the band edges", "method": {"name": "r²SCAN with spin–orbit coupling", "program": "dft", "known_error": "In our tests on 11 semiconductors with no atom heavier than tellurium, r²SCAN's split-off energies were typically 5% under the measured ones (in Carrier and Wei, arXiv:cond-mat/0403409), while its gaps are usually too narrow, and its spin splittings have had only one test against measurement (Sakano et al., arXiv:1205.3005)."}, "notes": ["The bands, and so the gap, were made self-consistent with spin–orbit coupling, with no atom moved.", "The crystal has an inversion, which with time reversal keeps every level twofold, so no band's spins are split.", "Coordinates of k are in the reciprocal axes of the conventional cell."], "caution": "The crystal's structure or ground state is in some doubt; see the notes after the results.", "structure": {"cell": {"a": 5.56, "b": 6.288, "c": 7.583, "alpha": 90.09, "beta": 110.85, "gamma": 114.86}, "sites": [["Au", "1a", 0, 0, 0], ["I", "1h", 0.5, 0.5, 0.5], ["Cl", "2i", 0.0687, 0.3394, 0.1714], ["Cl", "2i", 0.1565, 0.3068, 0.6551], ["Cl", "2i", 0.4114, 1.0002, 0.2177]], "relaxed_in": "r²SCAN+rVV10", "starting_structure": "a calculated one from the Alexandria database"}, "values": {"r²SCAN_gap_without_the_coupling_eV": 0.83, "r²SCAN_gap_with_the_coupling_eV": 0.88, "valence_top_at": "near k = (−0.49, 0.5, 0.49)", "conduction_bottom_at": "zone-boundary point k = (0.5, 0, 0)", "valence_spin_splitting_meV": 0, "valence_spin_splitting_coefficient_α_eV_Å": 0, "conduction_spin_splitting_meV": 0, "conduction_spin_splitting_coefficient_α_eV_Å": 0}, "ground_state": {"method": "r²SCAN+rVV10", "program": "dft", "energy_above_hull_meV_per_atom": 44, "magnetic_order": "none"}, "notes_on_the_results": {"notes": ["Without the coupling, neither edge is a threefold level that lies clear of the other bands, so no split-off energy is given.", "The remaining notes are on the crystal's structure and ground state.", "In our tests on compounds of Rh, Ir, Pd, Pt or Au with oxygen or a halogen, so narrow a gap in r²SCAN+rVV10 was typically 45 to 65% narrower than HSE06's, which may itself be too wide."]}, "run_times": {"this_property": ["r²SCAN single point (8 atoms, 48 k-points): 8 s on 4 vCPUs (Intel Xeon).", "r²SCAN single point (8 atoms, 210 k-points): 11 s on 16 vCPUs (Intel Xeon).", "r²SCAN single point with band energies (8 atoms, 120 k-points, bands at 336 k-points): 13 s on 16 vCPUs (Intel Xeon).", "r²SCAN single point with band energies, 2 runs (8 atoms, 120 k-points): 19 s (bands at 44 k-points) and 23 s (bands at 30 k-points) on 4 vCPUs (Intel Xeon).", "r²SCAN+SOC single point with band energies (8 atoms, 80 k-points, with a search for the band edges over many further k-points): 18 s on 16 vCPUs (Intel Xeon).", "Together these used 15 vCPU-minutes."]}}